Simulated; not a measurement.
{"material": "Ru on β-Ga₂O₃(001)", "family": "contacts to zinc oxide and gallium oxide", "design": {"semiconductor": "beta-Ga2O3", "face": "(001)", "contact": "Ru"}, "name": "Ru on β-Ga₂O₃(001)", "semiconductor": "beta-Ga2O3", "semiconductor_face": "(001)", "contact": "Ru", "contact_structure": "hcp", "contact_space_group": "P6_3/mmc", "spin": "none, so any magnetic order is left out", "terminating_element": null, "segregated_element": null, "method": "Periodic cells of alternating semiconductor and contact, each with two interfaces and its own orientation of the contact, which takes the strain. The learned potential PET-MAD chose each cell's endings and arrangement. The DFT code then relaxed all but the semiconductor's middle in r²SCAN (PAW, 480 eV). A barrier joins r²SCAN's Fermi level to the bulk's HSE06 band edges through the electrostatic potential in that middle. It and the interface energy are means of the cell's two interfaces. The interface energy is against the bulk semiconductor and the strained contact, whose strain energy is the learned potential's, at the chemical potentials given, and against the pure element for any added atoms. A relaxation has settled once its forces are under 0.12 eV/Å and the next step promises under 0.03 eV, or once they are under 0.35 eV/Å and two steps have gained under 0.03 eV.", "check_against_measurements": {"summary": "This method failed its comparison with measurements on such contacts. Against published electron barriers of 28 contacts on ZnO and β-Ga₂O₃, it was 0.57 eV off (root mean square), and 0.28 eV too low on average. The difference between two contacts was 0.75 eV off, which is worse than the 0.25 eV of predicting none, as it makes barriers vary with the metal far more than measured ones do. Compounds and interface energies are unchecked. That comparison came before the search was made to favour stoichiometric faces, and a rerun of most of its cases was still worse than predicting none. The calculated gaps of ZnO and β-Ga₂O₃ are only 2.50 and 4.19 eV, against a measured 3.35 (as quoted in Allen's thesis, University of Canterbury, 2008) and 4.88 (as quoted by Mock et al., Physical Review B 96, 245205, 2017), so hole barriers are probably too low. So these values are this method's, and aren't known to be a real contact's.", "properties": {}}, "notes": ["every interface is clean and at 0 K; the search lets the outer 3 to 4 Å of each crystal mix, which for a reactive metal can take up most or all of the contact, as that may be only 11 Å thick", "the search is short and can miss the lowest arrangement, and the barriers have no image lowering or band bending", "the k-mesh is shifted to leave out the zone's centre, so states at a band's very edge aren't sampled; a negative barrier means that the Fermi level lies in the band, and its size is rough"], "caution": "Some of these results are doubtful; see the notes after them.", "electron_barrier_eV": 0.86, "hole_barrier_eV": 3.33, "hse06_band_gap_eV": 4.19, "interface_energy_J_per_m2": 2.5, "values_are": "means over the cells", "cells_without_a_result": 0, "barrier_standard_error_eV": 0.14, "barrier_standard_error_is": "from the 0.27 eV by which such a contact's cells usually scatter", "chemical_potentials_against_the_elements_eV": {"Ga": -2.61, "O": -1.74, "Ru": 0.0}, "cells": [{"contact_face": "(0001)", "contact_strains_percent": [6.9, 0.1], "area_angstrom2": 74.5, "formula": "Ga64O104Ru88", "electron_barrier_eV": 0.76, "hole_barrier_eV": 3.43, "interface_energy_J_per_m2": 2.36, "k_mesh": [4, 4, 1], "largest_force_eV_per_angstrom": 0.115, "relaxation_settled": true, "thickest_mixed_layer_angstrom": 0.0, "contact_atoms": 88, "contact_atoms_over_3.6_angstrom_from_the_semiconductors": 54, "structure_from_the_learned_potential": {"lattice_angstrom": [[4.557, 6.128, 0.0], [-7.596, 6.128, 0.0], [0.005, -1.091, 40.403]], "species": ["Ru", "Ru", "Ru", "Ru", "Ru", "Ru", "Ru", "Ru", "Ru", "Ru", "Ru", "Ru", "Ru", "Ru", "Ru", "Ru", "Ru", "Ru", "Ru", "Ru", "Ru", "Ru", "O", "O", "O", "O", "O", "O", "O", "O", "Ga", "Ga", "Ga", "O", "Ga", "O", "O", "O", "Ga", "Ga", "Ga", "Ga", "O", "O", "O", "O", "O", "O", "O", "O", "Ga", "Ga", "Ga", "Ga", "O", "O", "O", "O", "Ga", "Ga", "Ga", "Ga", "O", "O", "O", "O", "O", "O", "O", "O", "Ga", "Ga", "Ga", "Ga", "O", "O", "O", "O", "Ga", "Ga", "Ga", "Ga", "O", "O", "O", "O", "O", "O", "O", "O", "Ga", "Ga", "Ga", "Ga", "O", "O", "O", "O", "Ga", "Ga", "Ga", "Ga", "O", "O", "O", "O", "O", "O", "O", "O", "Ga", "Ga", "Ga", "Ga", "O", "O", "O", "O", "Ga", "Ga", "Ga", "Ga", "O", "O", "O", "O", "O", "O", "O", "O", "Ga", "Ga", "Ga", "Ga", "O", "O", "O", "O", "Ga", "Ga", "Ga", "Ga", "O", "O", "O", "O", "O", "O", "O", "O", "Ga", "Ga", "Ga", "Ga", "O", "O", "O", "O", "Ga", "Ga", "Ga", "Ga", "O", "O", "O", "O", "O", "O", "O", "O", "Ga", "Ga", "Ga", "Ga", "O", "O", "O", "Ga", "O", "Ga", "Ga", "Ga", "O", "O", "O", "O", "O", "O", "O", "O", "Ru", "Ru", "Ru", "Ru", "Ru", "Ru", "Ru", "Ru", "Ru", "Ru", "Ru", "Ru", "Ru", "Ru", "Ru", "Ru", "Ru", "Ru", "Ru", "Ru", "Ru", "Ru", "Ru", "Ru", "Ru", "Ru", "Ru", "Ru", "Ru", "Ru", "Ru", "Ru", "Ru", "Ru", "Ru", "Ru", "Ru", "Ru", "Ru", "Ru", "Ru", "Ru", "Ru", "Ru", "Ru", "Ru", "Ru", "Ru", "Ru", "Ru", "Ru", "Ru", "Ru", "Ru", "Ru", "Ru", "Ru", "Ru", "Ru", "Ru", "Ru", "Ru", "Ru", "Ru", "Ru", "Ru"], "cartesian_positions_angstrom": [[0.897, 2.384, -15.056], [-6.526, 5.794, -15.044], [0.587, 7.929, -14.968], [3.014, 6.82, -14.976], [-1.993, 9.003, -14.936], [-1.75, 3.493, -14.936], [-4.08, 4.702, -14.883], [-1.737, 6.263, -14.894], [-4.437, 10.211, -14.862], [-4.239, 7.377, -14.887], [0.8, 5.247, -14.872], [-0.039, 3.644, -13.05], [0.114, 0.917, -13.053], [-2.695, 10.618, -12.984], [-0.454, 9.05, -12.965], [-2.38, 1.992, -12.921], [-5.351, 8.624, -12.89], [-0.113, 6.564, -12.808], [-2.606, 7.473, -12.776], [-5.166, 5.994, -12.786], [-2.533, 5.01, -12.774], [2.478, 5.626, -12.713], [-3.494, 9.121, -11.913], [-1.596, 3.575, -11.739], [-4.346, 4.321, -11.737], [1.544, 3.998, -11.688], [-2.927, 6.423, -10.852], [-6.008, 6.242, -10.792], [-0.018, 6.253, -10.778], [2.994, 6.145, -10.743], [0.025, 9.535, -10.088], [-3.098, 9.362, -10.062], [1.489, 3.307, -9.968], [-1.481, 8.54, -9.941], [-1.529, 3.239, -9.901], [-0.002, 2.263, -9.904], [1.47, 8.438, -9.883], [-4.617, 8.443, -9.665], [0.012, 0.349, -9.624], [1.494, 6.514, -9.585], [-4.528, 6.545, -9.582], [-1.479, 6.591, -9.575], [-3.048, 10.785, -8.897], [-1.526, 4.701, -8.829], [-4.5, 4.73, -8.826], [1.473, 4.687, -8.776], [-3.004, 6.767, -8.16], [3.031, 6.729, -8.157], [-0.017, 6.749, -8.146], [-6.101, 6.706, -8.137], [-3.028, 4.885, -7.392], [3.022, 4.872, -7.389], [-1.516, 11.005, -7.394], [-0.003, 4.876, -7.374], [-0.006, 2.932, -7.163], [-1.515, 9.084, -7.172], [-3.023, 2.944, -7.162], [-4.57, 9.085, -7.08], [-6.083, 8.05, -6.813], [0.005, 8.086, -6.818], [-1.518, 1.918, -6.808], [-3.038, 8.089, -6.808], [-3.044, 11.34, -6.276], [-4.55, 5.226, -6.266], [1.511, 5.25, -6.251], [-1.519, 5.234, -6.26], [-0.001, 7.628, -5.053], [-1.518, 1.48, -5.043], [-3.033, 7.612, -5.048], [-6.082, 7.602, -5.044], [-3.038, 10.878, -4.484], [-4.557, 4.751, -4.484], [1.519, 4.751, -4.484], [-1.519, 4.751, -4.484], [0.0, 3.757, -4.196], [-4.557, 9.885, -4.196], [-3.038, 3.757, -4.196], [-1.519, 9.885, -4.196], [0.0, 1.848, -3.866], [-4.557, 7.976, -3.866], [1.519, 7.976, -3.866], [-1.519, 7.976, -3.866], [-3.038, 12.213, -3.178], [-4.557, 6.085, -3.178], [1.519, 6.085, -3.178], [-1.519, 6.085, -3.178], [0.0, 8.141, -2.462], [-1.519, 2.013, -2.462], [-3.038, 8.141, -2.462], [-6.076, 8.141, -2.462], [0.0, 6.251, -1.775], [3.038, 6.251, -1.775], [-3.038, 6.251, -1.775], [-6.076, 6.251, -1.775], [0.0, 4.341, -1.445], [3.038, 4.341, -1.445], [-3.038, 4.341, -1.445], [-1.519, 10.469, -1.445], [0.0, 9.476, -1.156], [-1.519, 3.348, -1.156], [-3.038, 9.476, -1.156], [1.519, 3.348, -1.156], [0.0, 0.476, -0.616], [-4.557, 6.604, -0.616], [1.519, 6.604, -0.616], [-1.519, 6.604, -0.616], [0.0, 9.008, 0.616], [-1.519, 2.88, 0.616], [-3.038, 9.008, 0.616], [1.519, 2.88, 0.616], [0.0, 0.008, 1.156], [-4.557, 6.136, 1.156], [1.519, 6.136, 1.156], [-1.519, 6.136, 1.156], [0.0, 5.143, 1.445], [3.038, 5.143, 1.445], [-3.038, 5.143, 1.445], [-6.076, 5.143, 1.445], [0.0, 3.233, 1.775], [-4.557, 9.361, 1.775], [-3.038, 3.233, 1.775], [-1.519, 9.361, 1.775], [0.0, 1.343, 2.462], [-4.557, 7.471, 2.462], [1.519, 7.471, 2.462], [-1.519, 7.471, 2.462], [0.0, 9.527, 3.178], [-1.519, 3.399, 3.178], [-3.038, 9.527, 3.178], [1.519, 3.399, 3.178], [0.0, 7.636, 3.866], [-1.519, 1.509, 3.866], [-3.038, 7.636, 3.866], [-6.076, 7.636, 3.866], [0.0, 5.727, 4.196], [3.038, 5.727, 4.196], [-3.038, 5.727, 4.196], [-6.076, 5.727, 4.196], [-4.557, 4.734, 4.484], [-1.519, 4.734, 4.484], [-3.038, 10.861, 4.484], [1.519, 4.734, 4.484], [-0.001, 1.88, 5.042], [-4.557, 7.986, 5.054], [1.525, 8.012, 5.044], [-1.524, 8.001, 5.049], [-4.565, 4.259, 6.266], [-1.514, 4.275, 6.277], [-3.039, 10.379, 6.26], [1.526, 4.235, 6.252], [-1.518, 7.522, 6.809], [-0.0, 1.442, 6.807], [-4.562, 7.526, 6.818], [1.528, 7.563, 6.812], [0.015, 6.528, 7.079], [-6.093, 6.541, 7.156], [-3.042, 6.528, 7.171], [3.047, 6.552, 7.16], [3.041, 4.608, 7.374], [-1.53, 10.728, 7.39], [0.016, 4.614, 7.391], [-3.042, 4.608, 7.395], [-3.015, 2.779, 8.134], [-4.54, 8.864, 8.144], [-1.552, 8.845, 8.16], [0.008, 2.758, 8.156], [1.566, 4.798, 8.776], [-4.617, 4.757, 8.823], [-3.03, 10.913, 8.825], [-1.508, 4.828, 8.9], [-3.078, 9.02, 9.575], [-0.032, 9.066, 9.576], [1.547, 2.97, 9.585], [-1.533, 3.008, 9.626], [0.063, 7.166, 9.666], [-6.02, 7.175, 9.874], [3.043, 7.222, 9.902], [0.015, 0.123, 9.89], [-3.071, 7.07, 9.942], [1.554, 6.176, 9.972], [-1.455, 6.246, 10.071], [-4.578, 6.075, 10.09], [0.046, 3.338, 10.742], [-4.536, 9.358, 10.776], [-3.111, 3.245, 10.781], [-1.631, 9.19, 10.852], [1.508, 5.482, 11.692], [-2.949, 12.042, 11.727], [-4.767, 5.165, 11.741], [-1.051, 6.496, 11.918], [0.568, 3.855, 12.709], [-3.925, 3.486, 12.776], [-1.94, 8.142, 12.778], [-2.021, 10.608, 12.771], [-4.434, 9.049, 12.804], [0.811, 6.994, 12.888], [0.865, 1.359, 12.925], [-4.09, 6.564, 12.962], [-1.848, 4.994, 12.991], [-1.616, 2.434, 13.063], [3.098, 5.845, 13.045], [2.248, 4.238, 14.869], [-0.308, 8.238, 14.883], [-0.103, 5.412, 14.865], [-2.813, 9.349, 14.896], [-5.02, 4.786, 14.88], [-2.558, 6.608, 14.938], [-2.796, 12.122, 14.943], [0.039, 2.674, 14.98], [-5.134, 7.679, 14.967], [-2.588, 3.684, 15.046], [2.145, 7.092, 15.058], [-2.027, 10.782, 17.061], [0.881, 1.323, 17.094], [-1.575, 2.438, 17.1], [-4.178, 3.494, 17.076], [-4.398, 9.101, 17.046], [0.729, 4.113, 17.046], [-1.706, 5.224, 17.034], [-4.243, 6.27, 17.029], [3.081, 5.716, 17.044], [0.511, 6.854, 17.051], [-1.891, 8.031, 17.042], [-2.921, 12.113, 19.164], [0.018, 2.659, 19.178], [-2.504, 3.759, 19.139], [-5.002, 4.858, 19.161], [2.31, 4.287, 19.139], [-0.151, 5.421, 19.165], [-2.623, 6.54, 19.128], [-5.113, 7.63, 19.14], [2.152, 7.062, 19.126], [-0.329, 8.187, 19.168], [-2.79, 9.324, 19.152], [-2.039, 10.761, 21.263], [0.899, 1.331, 21.278], [-1.62, 2.41, 21.238], [-4.098, 3.536, 21.244], [-4.391, 9.101, 21.24], [0.742, 4.105, 21.268], [-1.754, 5.198, 21.25], [-4.215, 6.336, 21.238], [3.036, 5.737, 21.225], [0.57, 6.891, 21.266], [-1.919, 7.981, 21.276], [-2.97, 12.077, 23.301], [-0.03, 2.674, 23.36], [-2.512, 3.742, 23.342], [-4.923, 4.901, 23.329], [2.329, 4.287, 23.359], [-0.149, 5.418, 23.357], [-2.652, 6.49, 23.36], [-5.053, 7.674, 23.354], [2.176, 7.075, 23.31], [-0.3, 8.252, 23.376], [-2.836, 9.296, 23.368]]}, "structure_relaxed_in_r2scan": {"lattice_angstrom": [[4.557, 6.128, 0.0], [-7.596, 6.128, 0.0], [-0.037, -1.035, 40.371]], "species": ["Ru", "Ru", "Ru", "Ru", "Ru", "Ru", "Ru", "Ru", "Ru", "Ru", "Ru", "Ru", "Ru", "Ru", "Ru", "Ru", "Ru", "Ru", "Ru", "Ru", "Ru", "Ru", "O", "O", "O", "O", "O", "O", "O", "O", "Ga", "Ga", "Ga", "O", "Ga", "O", "O", "O", "Ga", "Ga", "Ga", "Ga", "O", "O", "O", "O", "O", "O", "O", "O", "Ga", "Ga", "Ga", "Ga", "O", "O", "O", "O", "Ga", "Ga", "Ga", "Ga", "O", "O", "O", "O", "O", "O", "O", "O", "Ga", "Ga", "Ga", "Ga", "O", "O", "O", "O", "Ga", "Ga", "Ga", "Ga", "O", "O", "O", "O", "O", "O", "O", "O", "Ga", "Ga", "Ga", "Ga", "O", "O", "O", "O", "Ga", "Ga", "Ga", "Ga", "O", "O", "O", "O", "O", "O", "O", "O", "Ga", "Ga", "Ga", "Ga", "O", "O", "O", "O", "Ga", "Ga", "Ga", "Ga", "O", "O", "O", "O", "O", "O", "O", "O", "Ga", "Ga", "Ga", "Ga", "O", "O", "O", "O", "Ga", "Ga", "Ga", "Ga", "O", "O", "O", "O", "O", "O", "O", "O", "Ga", "Ga", "Ga", "Ga", "O", "O", "O", "O", "Ga", "Ga", "Ga", "Ga", "O", "O", "O", "O", "O", "O", "O", "O", "Ga", "Ga", "Ga", "Ga", "O", "O", "O", "Ga", "O", "Ga", "Ga", "Ga", "O", "O", "O", "O", "O", "O", "O", "O", "Ru", "Ru", "Ru", "Ru", "Ru", "Ru", "Ru", "Ru", "Ru", "Ru", "Ru", "Ru", "Ru", "Ru", "Ru", "Ru", "Ru", "Ru", "Ru", "Ru", "Ru", "Ru", "Ru", "Ru", "Ru", "Ru", "Ru", "Ru", "Ru", "Ru", "Ru", "Ru", "Ru", "Ru", "Ru", "Ru", "Ru", "Ru", "Ru", "Ru", "Ru", "Ru", "Ru", "Ru", "Ru", "Ru", "Ru", "Ru", "Ru", "Ru", "Ru", "Ru", "Ru", "Ru", "Ru", "Ru", "Ru", "Ru", "Ru", "Ru", "Ru", "Ru", "Ru", "Ru", "Ru", "Ru"], "cartesian_positions_angstrom": [[0.884, 2.336, -15.041], [-6.527, 5.741, -15.029], [0.607, 7.915, -14.983], [3.052, 6.801, -14.977], [-1.924, 9.006, -14.918], [-1.68, 3.463, -15.015], [-4.096, 4.632, -14.922], [-1.711, 6.271, -14.916], [-4.392, 10.166, -14.882], [-4.213, 7.353, -14.912], [0.809, 5.187, -14.9], [-0.038, 3.605, -13.046], [0.145, 0.843, -13.047], [-2.659, 10.572, -12.97], [-0.363, 9.038, -12.958], [-2.34, 2.022, -12.992], [-5.335, 8.568, -12.923], [-0.106, 6.542, -12.85], [-2.593, 7.397, -12.785], [-5.137, 5.982, -12.834], [-2.447, 4.883, -12.902], [2.509, 5.61, -12.727], [-3.44, 9.102, -11.9], [-1.582, 3.55, -11.694], [-4.292, 4.332, -11.72], [1.578, 3.963, -11.707], [-2.964, 6.494, -10.77], [-6.037, 6.21, -10.773], [-0.024, 6.241, -10.754], [2.991, 6.176, -10.733], [0.033, 9.552, -10.082], [-3.093, 9.335, -10.049], [1.485, 3.327, -9.973], [-1.464, 8.558, -9.872], [-1.531, 3.235, -9.87], [0.004, 2.276, -9.854], [1.464, 8.45, -9.816], [-4.636, 8.455, -9.649], [0.006, 0.354, -9.632], [1.482, 6.53, -9.603], [-4.538, 6.556, -9.606], [-1.484, 6.605, -9.583], [-3.059, 10.779, -8.875], [-1.528, 4.706, -8.797], [-4.508, 4.744, -8.802], [1.473, 4.702, -8.764], [-3.006, 6.782, -8.114], [3.033, 6.74, -8.137], [-0.02, 6.761, -8.122], [-6.112, 6.718, -8.118], [-3.03, 4.918, -7.394], [3.024, 4.89, -7.404], [-1.518, 11.024, -7.405], [-0.006, 4.903, -7.379], [-0.009, 2.957, -7.113], [-1.517, 9.112, -7.11], [-3.024, 2.972, -7.103], [-4.574, 9.105, -7.043], [-6.086, 8.067, -6.821], [0.004, 8.105, -6.822], [-1.52, 1.935, -6.81], [-3.04, 8.108, -6.804], [-3.046, 11.348, -6.261], [-4.554, 5.24, -6.247], [1.514, 5.257, -6.238], [-1.517, 5.245, -6.239], [-0.0, 7.643, -5.038], [-1.518, 1.496, -5.028], [-3.035, 7.632, -5.028], [-6.082, 7.623, -5.032], [-3.038, 10.878, -4.484], [-4.557, 4.751, -4.484], [1.519, 4.751, -4.484], [-1.519, 4.751, -4.484], [0.0, 3.757, -4.196], [-4.557, 9.885, -4.196], [-3.038, 3.757, -4.196], [-1.519, 9.885, -4.196], [0.0, 1.848, -3.866], [-4.557, 7.976, -3.866], [1.519, 7.976, -3.866], [-1.519, 7.976, -3.866], [-3.038, 12.213, -3.178], [-4.557, 6.085, -3.178], [1.519, 6.085, -3.178], [-1.519, 6.085, -3.178], [0.0, 8.141, -2.462], [-1.519, 2.013, -2.462], [-3.038, 8.141, -2.462], [-6.076, 8.141, -2.462], [0.0, 6.251, -1.775], [3.038, 6.251, -1.775], [-3.038, 6.251, -1.775], [-6.076, 6.251, -1.775], [0.0, 4.341, -1.445], [3.038, 4.341, -1.445], [-3.038, 4.341, -1.445], [-1.519, 10.469, -1.445], [0.0, 9.476, -1.156], [-1.519, 3.348, -1.156], [-3.038, 9.476, -1.156], [1.519, 3.348, -1.156], [0.0, 0.476, -0.616], [-4.557, 6.604, -0.616], [1.519, 6.604, -0.616], [-1.519, 6.604, -0.616], [0.0, 9.008, 0.616], [-1.519, 2.88, 0.616], [-3.038, 9.008, 0.616], [1.519, 2.88, 0.616], [0.0, 0.008, 1.156], [-4.557, 6.136, 1.156], [1.519, 6.136, 1.156], [-1.519, 6.136, 1.156], [0.0, 5.143, 1.445], [3.038, 5.143, 1.445], [-3.038, 5.143, 1.445], [-6.076, 5.143, 1.445], [0.0, 3.233, 1.775], [-4.557, 9.361, 1.775], [-3.038, 3.233, 1.775], [-1.519, 9.361, 1.775], [0.0, 1.343, 2.462], [-4.557, 7.471, 2.462], [1.519, 7.471, 2.462], [-1.519, 7.471, 2.462], [0.0, 9.527, 3.178], [-1.519, 3.399, 3.178], [-3.038, 9.527, 3.178], [1.519, 3.399, 3.178], [0.0, 7.636, 3.866], [-1.519, 1.509, 3.866], [-3.038, 7.636, 3.866], [-6.076, 7.636, 3.866], [0.0, 5.727, 4.196], [3.038, 5.727, 4.196], [-3.038, 5.727, 4.196], [-6.076, 5.727, 4.196], [-4.557, 4.734, 4.484], [-1.519, 4.734, 4.484], [-3.038, 10.861, 4.484], [1.519, 4.734, 4.484], [-0.0, 1.859, 5.028], [-4.557, 7.968, 5.038], [1.525, 7.987, 5.031], [-1.522, 7.979, 5.028], [-4.558, 4.242, 6.247], [-1.509, 4.263, 6.261], [-3.038, 10.365, 6.24], [1.527, 4.226, 6.238], [-1.515, 7.501, 6.804], [0.003, 1.418, 6.81], [-4.56, 7.504, 6.822], [1.53, 7.542, 6.82], [0.018, 6.504, 7.043], [-6.088, 6.51, 7.103], [-3.038, 6.498, 7.11], [3.049, 6.524, 7.113], [3.047, 4.578, 7.379], [-1.524, 10.692, 7.393], [0.017, 4.591, 7.404], [-3.037, 4.586, 7.404], [-3.0, 2.763, 8.116], [-4.532, 8.848, 8.122], [-1.547, 8.828, 8.114], [0.01, 2.74, 8.136], [1.57, 4.777, 8.764], [-4.603, 4.735, 8.801], [-3.024, 10.901, 8.796], [-1.493, 4.828, 8.873], [-3.065, 9.002, 9.583], [-0.012, 9.051, 9.605], [1.564, 2.949, 9.602], [-1.518, 2.998, 9.629], [0.086, 7.151, 9.648], [-6.014, 7.157, 9.814], [3.043, 7.203, 9.856], [0.02, 0.115, 9.871], [-3.086, 7.048, 9.873], [1.561, 6.153, 9.972], [-1.457, 6.271, 10.048], [-4.582, 6.054, 10.081], [0.055, 3.304, 10.73], [-4.524, 9.365, 10.753], [-3.068, 3.269, 10.769], [-1.585, 9.117, 10.772], [1.474, 5.512, 11.705], [-2.96, 12.053, 11.693], [-4.807, 5.145, 11.72], [-1.104, 6.498, 11.898], [0.545, 3.863, 12.723], [-3.961, 3.49, 12.833], [-1.949, 8.202, 12.784], [-2.093, 10.715, 12.897], [-4.437, 9.059, 12.848], [0.793, 7.031, 12.925], [0.839, 1.324, 12.991], [-4.175, 6.563, 12.956], [-1.88, 5.027, 12.972], [-1.646, 2.501, 13.046], [3.092, 5.866, 13.045], [2.247, 4.286, 14.9], [-0.328, 8.246, 14.913], [-0.148, 5.431, 14.884], [-2.828, 9.329, 14.915], [-5.001, 4.84, 14.921], [-2.616, 6.593, 14.918], [-2.86, 12.136, 15.013], [0.005, 2.673, 14.977], [-5.147, 7.683, 14.981], [-2.57, 3.728, 15.028], [2.175, 7.136, 15.041], [-2.055, 10.775, 17.061], [0.856, 1.351, 17.092], [-1.599, 2.47, 17.09], [-4.167, 3.55, 17.05], [-4.414, 9.134, 17.03], [0.694, 4.128, 17.016], [-1.753, 5.253, 17.041], [-4.248, 6.333, 17.029], [3.047, 5.749, 17.053], [0.52, 6.89, 17.039], [-1.921, 8.039, 17.041], [-2.935, 12.117, 19.156], [-0.014, 2.665, 19.164], [-2.531, 3.766, 19.138], [-5.006, 4.875, 19.153], [2.3, 4.301, 19.14], [-0.166, 5.429, 19.146], [-2.648, 6.552, 19.136], [-5.128, 7.66, 19.136], [2.155, 7.094, 19.118], [-0.323, 8.209, 19.148], [-2.804, 9.332, 19.145], [-2.044, 10.794, 21.233], [0.865, 1.339, 21.253], [-1.638, 2.446, 21.214], [-4.126, 3.559, 21.218], [-4.408, 9.133, 21.225], [0.722, 4.132, 21.232], [-1.77, 5.23, 21.224], [-4.25, 6.352, 21.222], [3.036, 5.769, 21.206], [0.554, 6.902, 21.236], [-1.926, 8.009, 21.234], [-2.976, 12.092, 23.282], [-0.027, 2.684, 23.318], [-2.519, 3.789, 23.308], [-4.965, 4.886, 23.32], [2.33, 4.308, 23.356], [-0.163, 5.427, 23.34], [-2.654, 6.524, 23.33], [-5.094, 7.672, 23.331], [2.167, 7.085, 23.278], [-0.329, 8.228, 23.341], [-2.822, 9.308, 23.329]]}}, {"contact_face": "(10-11)", "contact_strains_percent": [0.9, -6.4], "area_angstrom2": 37.2, "formula": "Ga32O52Ru39", "electron_barrier_eV": 0.74, "hole_barrier_eV": 3.44, "interface_energy_J_per_m2": 2.53, "rough_electron_barriers_at_the_semiconductors_upper_and_lower_faces_from_the_field_in_its_middle_eV": [0.83, 0.65], "k_mesh": [4, 4, 1], "largest_force_eV_per_angstrom": 0.113, "relaxation_settled": true, "thickest_mixed_layer_angstrom": 0.0, "contact_atoms": 39, "contact_atoms_over_3.6_angstrom_from_the_semiconductors": 24, "structure_from_the_learned_potential": {"lattice_angstrom": [[-6.077, 0.0, 0.0], [1.519, -6.128, 0.0], [2.388, 2.166, 38.038]], "species": ["Ru", "Ru", "Ru", "Ru", "Ru", "Ru", "Ru", "Ru", "Ru", "Ru", "O", "O", "O", "O", "Ga", "Ga", "O", "O", "Ga", "Ga", "O", "O", "O", "O", "Ga", "Ga", "O", "O", "Ga", "Ga", "O", "O", "O", "O", "Ga", "Ga", "O", "O", "Ga", "Ga", "O", "O", "O", "O", "Ga", "Ga", "O", "O", "Ga", "Ga", "O", "O", "O", "O", "Ga", "Ga", "O", "O", "Ga", "Ga", "O", "O", "O", "O", "Ga", "Ga", "O", "O", "Ga", "Ga", "O", "O", "O", "O", "Ga", "Ga", "O", "O", "Ga", "Ga", "O", "O", "O", "O", "Ga", "Ga", "O", "O", "Ga", "Ga", "O", "O", "O", "O", "Ru", "Ru", "Ru", "Ru", "Ru", "Ru", "Ru", "Ru", "Ru", "Ru", "Ru", "Ru", "Ru", "Ru", "Ru", "Ru", "Ru", "Ru", "Ru", "Ru", "Ru", "Ru", "Ru", "Ru", "Ru", "Ru", "Ru", "Ru", "Ru"], "cartesian_positions_angstrom": [[-2.686, -2.969, -14.955], [-4.208, -5.031, -14.896], [-1.188, -0.924, -14.861], [-0.125, -3.382, -14.672], [-4.708, -1.275, -14.563], [-1.677, -5.402, -14.593], [-4.346, -3.337, -12.881], [0.199, -5.357, -12.811], [-1.72, -3.524, -12.69], [-3.17, -5.617, -12.572], [0.012, -2.58, -11.923], [-3.038, -2.269, -11.752], [0.036, -5.912, -10.847], [-3.051, -6.076, -10.696], [0.013, -2.811, -10.096], [-3.045, -2.806, -9.988], [-1.523, -3.815, -9.884], [-4.551, -3.8, -9.789], [-1.48, -5.716, -9.587], [-4.58, -5.708, -9.54], [-0.021, -1.443, -8.863], [-3.017, -1.41, -8.818], [0.002, -5.514, -8.146], [-3.043, -5.523, -8.127], [-4.555, -1.245, -7.388], [-1.52, -1.264, -7.392], [-1.525, -3.19, -7.157], [-4.553, -3.169, -7.126], [0.002, -4.173, -6.813], [-3.042, -4.19, -6.803], [-0.004, -0.907, -6.269], [-3.033, -0.898, -6.26], [-3.039, -4.648, -5.04], [-0.0, -4.641, -5.049], [0.0, -1.377, -4.484], [-3.038, -1.377, -4.484], [-4.557, -2.371, -4.196], [-1.519, -2.371, -4.196], [-4.557, -4.28, -3.866], [-1.519, -4.28, -3.866], [0.0, -0.043, -3.178], [-3.038, -0.043, -3.178], [-3.038, -4.115, -2.462], [0.0, -4.115, -2.462], [-3.038, -6.005, -1.775], [0.0, -6.005, -1.775], [-4.557, -1.787, -1.445], [-1.519, -1.787, -1.445], [-3.038, -2.78, -1.156], [0.0, -2.78, -1.156], [-4.557, -5.652, -0.616], [-1.519, -5.652, -0.616], [-3.038, -3.248, 0.616], [0.0, -3.248, 0.616], [-4.557, -6.119, 1.156], [-1.519, -6.119, 1.156], [-4.557, -0.985, 1.445], [-1.519, -0.985, 1.445], [-4.557, -2.894, 1.775], [-1.519, -2.894, 1.775], [-4.557, -4.785, 2.462], [-1.519, -4.785, 2.462], [-3.038, -2.729, 3.178], [0.0, -2.729, 3.178], [-3.038, -4.619, 3.866], [0.0, -4.619, 3.866], [-4.557, -0.401, 4.196], [-1.519, -0.401, 4.196], [-3.038, -1.394, 4.484], [0.0, -1.394, 4.484], [-4.558, -4.268, 5.057], [-1.518, -4.248, 5.035], [-3.04, -1.885, 6.254], [0.0, -1.868, 6.266], [-1.514, -4.7, 6.797], [-4.558, -4.728, 6.831], [-0.01, -5.738, 7.126], [-3.024, -5.722, 7.146], [-4.559, -1.528, 7.383], [-1.521, -1.542, 7.39], [-1.512, -3.383, 8.135], [-4.565, -3.372, 8.146], [-3.053, -1.373, 8.802], [0.01, -1.324, 8.882], [0.026, -3.173, 9.582], [-3.086, -3.165, 9.645], [0.011, -5.086, 9.775], [-3.072, -5.072, 9.825], [-1.528, -6.006, 9.822], [1.498, -6.089, 10.124], [-1.502, -2.891, 10.749], [-4.598, -2.986, 10.874], [-3.07, -0.392, 11.602], [0.004, -0.167, 11.953], [-1.326, -3.322, 12.688], [-2.85, -5.384, 12.763], [-4.815, -3.581, 12.941], [-0.202, -5.726, 13.0], [-3.276, -1.676, 13.129], [-2.876, -3.642, 14.742], [-1.331, -1.603, 14.761], [-4.42, -5.615, 14.788], [-0.348, -4.012, 15.027], [-1.858, -6.071, 15.054], [-4.894, -1.987, 15.062], [0.038, -5.981, 16.854], [-4.515, -3.947, 16.838], [-2.993, -1.89, 16.84], [-1.976, -4.331, 17.166], [-0.467, -2.287, 17.186], [-5.024, -0.251, 17.163], [-0.08, -4.255, 18.95], [-4.632, -2.212, 18.938], [-3.116, -0.166, 18.924], [-2.099, -2.611, 19.271], [-0.581, -0.566, 19.242], [-3.621, -4.646, 19.259], [-0.201, -2.517, 21.037], [-4.752, -0.482, 21.005], [-1.726, -4.574, 21.063], [-2.218, -0.875, 21.315], [0.812, -4.959, 21.391], [-3.744, -2.913, 21.347]]}, "structure_relaxed_in_r2scan": {"lattice_angstrom": [[-6.077, 0.0, 0.0], [1.519, -6.128, 0.0], [2.375, 2.171, 38.071]], "species": ["Ru", "Ru", "Ru", "Ru", "Ru", "Ru", "Ru", "Ru", "Ru", "Ru", "O", "O", "O", "O", "Ga", "Ga", "O", "O", "Ga", "Ga", "O", "O", "O", "O", "Ga", "Ga", "O", "O", "Ga", "Ga", "O", "O", "O", "O", "Ga", "Ga", "O", "O", "Ga", "Ga", "O", "O", "O", "O", "Ga", "Ga", "O", "O", "Ga", "Ga", "O", "O", "O", "O", "Ga", "Ga", "O", "O", "Ga", "Ga", "O", "O", "O", "O", "Ga", "Ga", "O", "O", "Ga", "Ga", "O", "O", "O", "O", "Ga", "Ga", "O", "O", "Ga", "Ga", "O", "O", "O", "O", "Ga", "Ga", "O", "O", "Ga", "Ga", "O", "O", "O", "O", "Ru", "Ru", "Ru", "Ru", "Ru", "Ru", "Ru", "Ru", "Ru", "Ru", "Ru", "Ru", "Ru", "Ru", "Ru", "Ru", "Ru", "Ru", "Ru", "Ru", "Ru", "Ru", "Ru", "Ru", "Ru", "Ru", "Ru", "Ru", "Ru"], "cartesian_positions_angstrom": [[-2.678, -2.974, -14.966], [-4.19, -5.059, -14.866], [-1.21, -0.922, -14.878], [-0.131, -3.404, -14.683], [-4.683, -1.316, -14.544], [-1.695, -5.388, -14.595], [-4.373, -3.359, -12.868], [0.186, -5.388, -12.826], [-1.728, -3.58, -12.688], [-3.152, -5.78, -12.616], [-0.03, -2.605, -11.91], [-3.024, -2.301, -11.759], [0.05, -5.905, -10.806], [-3.046, -6.054, -10.67], [0.005, -2.804, -10.089], [-3.046, -2.793, -9.99], [-1.528, -3.802, -9.848], [-4.553, -3.779, -9.774], [-1.475, -5.705, -9.604], [-4.568, -5.691, -9.542], [-0.016, -1.439, -8.834], [-3.016, -1.401, -8.799], [0.005, -5.501, -8.126], [-3.05, -5.508, -8.102], [-4.556, -1.226, -7.398], [-1.518, -1.242, -7.4], [-1.524, -3.167, -7.109], [-4.554, -3.149, -7.085], [0.002, -4.158, -6.817], [-3.042, -4.172, -6.805], [-0.004, -0.899, -6.252], [-3.034, -0.891, -6.247], [-3.038, -4.629, -5.027], [0.0, -4.623, -5.036], [0.0, -1.377, -4.484], [-3.038, -1.377, -4.484], [-4.557, -2.371, -4.196], [-1.519, -2.371, -4.196], [-4.557, -4.28, -3.866], [-1.519, -4.28, -3.866], [0.0, -0.043, -3.178], [-3.038, -0.043, -3.178], [-3.038, -4.115, -2.462], [0.0, -4.115, -2.462], [-3.038, -6.005, -1.775], [0.0, -6.005, -1.775], [-4.557, -1.787, -1.445], [-1.519, -1.787, -1.445], [-3.038, -2.78, -1.156], [0.0, -2.78, -1.156], [-4.557, -5.652, -0.616], [-1.519, -5.652, -0.616], [-3.038, -3.248, 0.616], [0.0, -3.248, 0.616], [-4.557, -6.119, 1.156], [-1.519, -6.119, 1.156], [-4.557, -0.985, 1.445], [-1.519, -0.985, 1.445], [-4.557, -2.894, 1.775], [-1.519, -2.894, 1.775], [-4.557, -4.785, 2.462], [-1.519, -4.785, 2.462], [-3.038, -2.729, 3.178], [0.0, -2.729, 3.178], [-3.038, -4.619, 3.866], [0.0, -4.619, 3.866], [-4.557, -0.401, 4.196], [-1.519, -0.401, 4.196], [-3.038, -1.394, 4.484], [0.0, -1.394, 4.484], [-4.558, -4.282, 5.042], [-1.518, -4.263, 5.022], [-3.038, -1.888, 6.24], [0.0, -1.867, 6.253], [-1.515, -4.709, 6.798], [-4.557, -4.734, 6.835], [-0.009, -5.747, 7.084], [-3.025, -5.736, 7.096], [-4.557, -1.539, 7.392], [-1.519, -1.548, 7.4], [-1.503, -3.388, 8.115], [-4.568, -3.374, 8.123], [-3.048, -1.375, 8.786], [0.01, -1.324, 8.863], [0.021, -3.186, 9.572], [-3.07, -3.168, 9.66], [0.016, -5.099, 9.755], [-3.072, -5.074, 9.782], [-1.528, -6.009, 9.829], [1.507, -6.088, 10.127], [-1.488, -2.913, 10.742], [-4.599, -2.99, 10.826], [-3.091, -0.406, 11.584], [0.018, -0.141, 11.956], [-1.296, -3.306, 12.724], [-2.851, -5.408, 12.825], [-4.798, -3.577, 12.879], [-0.22, -5.77, 13.043], [-3.266, -1.677, 13.158], [-2.894, -3.658, 14.728], [-1.34, -1.614, 14.794], [-4.434, -5.639, 14.824], [-0.37, -4.029, 15.036], [-1.879, -6.096, 15.101], [-4.896, -2.022, 15.068], [0.014, -5.998, 16.891], [-4.523, -3.982, 16.864], [-2.998, -1.936, 16.863], [-1.98, -4.346, 17.164], [-0.486, -2.297, 17.203], [-5.038, -0.276, 17.201], [-0.087, -4.279, 18.97], [-4.652, -2.234, 18.971], [-3.131, -0.18, 18.955], [-2.108, -2.635, 19.298], [-0.595, -0.577, 19.272], [-3.636, -4.654, 19.276], [-0.216, -2.54, 21.066], [-4.742, -0.516, 21.019], [-1.727, -4.599, 21.1], [-2.206, -0.904, 21.345], [0.812, -4.986, 21.379], [-3.738, -2.936, 21.398]]}}, {"contact_face": "(0001)", "contact_strains_percent": [4.5, -6.2], "area_angstrom2": 74.5, "formula": "Ga64O104Ru96", "electron_barrier_eV": 0.96, "hole_barrier_eV": 3.22, "interface_energy_J_per_m2": 2.52, "k_mesh": [4, 4, 1], "largest_force_eV_per_angstrom": 0.108, "relaxation_settled": true, "thickest_mixed_layer_angstrom": 0.0, "contact_atoms": 96, "contact_atoms_over_3.6_angstrom_from_the_semiconductors": 68, "structure_from_the_learned_potential": {"lattice_angstrom": [[4.557, 6.128, 0.0], [-7.596, 6.128, 0.0], [-0.424, 4.327, 40.989]], "species": ["Ru", "Ru", "Ru", "Ru", "Ru", "Ru", "Ru", "Ru", "Ru", "Ru", "Ru", "Ru", "Ru", "Ru", "Ru", "Ru", "Ru", "Ru", "Ru", "Ru", "Ru", "Ru", "Ru", "Ru", "O", "O", "O", "O", "O", "O", "O", "O", "Ga", "Ga", "Ga", "O", "Ga", "O", "Ga", "O", "O", "Ga", "Ga", "Ga", "O", "O", "O", "O", "O", "O", "O", "O", "Ga", "Ga", "Ga", "Ga", "O", "O", "O", "O", "Ga", "Ga", "Ga", "Ga", "O", "O", "O", "O", "O", "O", "O", "O", "Ga", "Ga", "Ga", "Ga", "O", "O", "O", "O", "Ga", "Ga", "Ga", "Ga", "O", "O", "O", "O", "O", "O", "O", "O", "Ga", "Ga", "Ga", "Ga", "O", "O", "O", "O", "Ga", "Ga", "Ga", "Ga", "O", "O", "O", "O", "O", "O", "O", "O", "Ga", "Ga", "Ga", "Ga", "O", "O", "O", "O", "Ga", "Ga", "Ga", "Ga", "O", "O", "O", "O", "O", "O", "O", "O", "Ga", "Ga", "Ga", "Ga", "O", "O", "O", "O", "Ga", "Ga", "Ga", "Ga", "O", "O", "O", "O", "O", "O", "O", "O", "Ga", "Ga", "Ga", "Ga", "O", "O", "O", "O", "Ga", "Ga", "Ga", "Ga", "O", "O", "O", "O", "O", "O", "O", "O", "Ga", "Ga", "O", "Ga", "O", "Ga", "O", "Ga", "O", "Ga", "Ga", "Ga", "O", "O", "O", "O", "O", "O", "O", "O", "Ru", "Ru", "Ru", "Ru", "Ru", "Ru", "Ru", "Ru", "Ru", "Ru", "Ru", "Ru", "Ru", "Ru", "Ru", "Ru", "Ru", "Ru", "Ru", "Ru", "Ru", "Ru", "Ru", "Ru", "Ru", "Ru", "Ru", "Ru", "Ru", "Ru", "Ru", "Ru", "Ru", "Ru", "Ru", "Ru", "Ru", "Ru", "Ru", "Ru", "Ru", "Ru", "Ru", "Ru", "Ru", "Ru", "Ru", "Ru", "Ru", "Ru", "Ru", "Ru", "Ru", "Ru", "Ru", "Ru", "Ru", "Ru", "Ru", "Ru", "Ru", "Ru", "Ru", "Ru", "Ru", "Ru", "Ru", "Ru", "Ru", "Ru", "Ru", "Ru"], "cartesian_positions_angstrom": [[-1.917, 3.078, -15.204], [-0.073, 9.75, -15.185], [-3.094, 5.692, -15.15], [-0.452, 5.205, -15.145], [-2.724, 10.261, -15.126], [-5.727, 6.151, -15.097], [2.184, 4.707, -15.086], [0.806, 2.556, -15.062], [1.168, 7.113, -15.07], [3.814, 6.625, -15.051], [-4.148, 8.121, -15.04], [-1.483, 7.63, -15.034], [-1.84, 4.6, -13.158], [1.108, 8.763, -13.154], [-0.821, 2.19, -13.104], [-4.253, 9.717, -13.093], [-4.464, 5.123, -13.102], [-1.577, 9.22, -13.025], [0.729, 4.224, -12.989], [-2.509, 11.697, -12.946], [2.473, 6.183, -12.884], [-2.893, 7.018, -12.89], [-0.218, 6.596, -12.889], [-5.633, 7.531, -12.819], [-0.057, 9.759, -11.743], [1.888, 3.175, -11.725], [-2.876, 10.088, -11.664], [-0.862, 3.74, -11.622], [-6.11, 6.439, -10.919], [-3.047, 6.397, -10.844], [2.924, 6.163, -10.827], [-0.066, 6.378, -10.834], [-3.005, 9.42, -9.938], [-1.448, 3.284, -9.942], [0.038, 9.376, -9.934], [1.585, 8.445, -9.936], [1.551, 3.18, -9.893], [-1.5, 8.456, -9.752], [-0.066, 0.366, -9.674], [0.014, 2.246, -9.68], [-4.479, 8.434, -9.651], [1.465, 6.514, -9.632], [-4.56, 6.532, -9.628], [-1.552, 6.542, -9.619], [-4.545, 4.722, -8.875], [1.469, 4.672, -8.854], [-3.025, 10.868, -8.833], [-1.528, 4.716, -8.831], [3.004, 6.72, -8.159], [0.014, 6.747, -8.159], [-6.038, 6.732, -8.146], [-3.015, 6.728, -8.126], [-0.002, 4.887, -7.387], [-6.076, 4.914, -7.379], [-3.028, 4.899, -7.382], [3.03, 4.904, -7.371], [-3.041, 2.952, -7.19], [-1.522, 9.105, -7.126], [-0.003, 2.954, -7.1], [-4.56, 9.11, -7.086], [-1.525, 1.931, -6.824], [-6.074, 8.062, -6.809], [-3.04, 8.077, -6.813], [-0.005, 8.076, -6.818], [-3.04, 11.385, -6.255], [-4.549, 5.223, -6.262], [1.51, 5.246, -6.258], [-1.512, 5.234, -6.257], [0.0, 7.623, -5.051], [-1.526, 1.49, -5.051], [-3.037, 7.612, -5.045], [-6.075, 7.604, -5.042], [-3.038, 10.878, -4.484], [-4.557, 4.751, -4.484], [1.519, 4.751, -4.484], [-1.519, 4.751, -4.484], [0.0, 3.757, -4.196], [-4.557, 9.885, -4.196], [-3.038, 3.757, -4.196], [-1.519, 9.885, -4.196], [0.0, 1.848, -3.866], [-4.557, 7.976, -3.866], [1.519, 7.976, -3.866], [-1.519, 7.976, -3.866], [-3.038, 12.213, -3.178], [-4.557, 6.085, -3.178], [1.519, 6.085, -3.178], [-1.519, 6.085, -3.178], [0.0, 8.141, -2.462], [-1.519, 2.013, -2.462], [-3.038, 8.141, -2.462], [-6.076, 8.141, -2.462], [0.0, 6.251, -1.775], [3.038, 6.251, -1.775], [-3.038, 6.251, -1.775], [-6.076, 6.251, -1.775], [0.0, 4.341, -1.445], [3.038, 4.341, -1.445], [-3.038, 4.341, -1.445], [-1.519, 10.469, -1.445], [0.0, 9.476, -1.156], [-1.519, 3.348, -1.156], [-3.038, 9.476, -1.156], [1.519, 3.348, -1.156], [0.0, 0.476, -0.616], [-4.557, 6.604, -0.616], [1.519, 6.604, -0.616], [-1.519, 6.604, -0.616], [0.0, 9.008, 0.616], [-1.519, 2.88, 0.616], [-3.038, 9.008, 0.616], [1.519, 2.88, 0.616], [0.0, 0.008, 1.156], [-4.557, 6.136, 1.156], [1.519, 6.136, 1.156], [-1.519, 6.136, 1.156], [0.0, 5.143, 1.445], [3.038, 5.143, 1.445], [-3.038, 5.143, 1.445], [-6.076, 5.143, 1.445], [0.0, 3.233, 1.775], [-4.557, 9.361, 1.775], [-3.038, 3.233, 1.775], [-1.519, 9.361, 1.775], [0.0, 1.343, 2.462], [-4.557, 7.471, 2.462], [1.519, 7.471, 2.462], [-1.519, 7.471, 2.462], [0.0, 9.527, 3.178], [-1.519, 3.399, 3.178], [-3.038, 9.527, 3.178], [1.519, 3.399, 3.178], [0.0, 7.636, 3.866], [-1.519, 1.509, 3.866], [-3.038, 7.636, 3.866], [-6.076, 7.636, 3.866], [0.0, 5.727, 4.196], [3.038, 5.727, 4.196], [-3.038, 5.727, 4.196], [-6.076, 5.727, 4.196], [-4.557, 4.734, 4.484], [-1.519, 4.734, 4.484], [-3.038, 10.861, 4.484], [1.519, 4.734, 4.484], [-0.001, 1.874, 5.045], [-4.559, 8.009, 5.042], [1.519, 7.991, 5.051], [-1.512, 7.996, 5.051], [-4.548, 4.24, 6.259], [-1.527, 4.251, 6.257], [-3.037, 10.355, 6.255], [1.511, 4.263, 6.263], [-4.559, 7.551, 6.81], [0.003, 1.409, 6.812], [1.525, 7.537, 6.817], [-1.512, 7.554, 6.824], [-6.072, 6.503, 7.085], [-3.034, 6.531, 7.099], [3.043, 6.508, 7.123], [0.004, 6.532, 7.189], [-1.512, 10.708, 7.37], [-0.01, 4.587, 7.382], [3.038, 4.571, 7.379], [-3.037, 4.598, 7.387], [-0.021, 2.758, 8.123], [-4.595, 8.882, 8.148], [-3.051, 2.739, 8.158], [-1.483, 8.893, 8.158], [-1.509, 4.768, 8.83], [-3.048, 10.874, 8.832], [-4.504, 4.814, 8.854], [1.51, 4.764, 8.876], [1.526, 2.953, 9.628], [-1.482, 2.941, 9.619], [-6.149, 7.179, 9.648], [0.058, 9.097, 9.632], [-3.048, 7.238, 9.679], [-2.967, 9.118, 9.674], [3.024, 7.155, 9.748], [-4.585, 6.303, 9.896], [-0.063, 7.164, 9.935], [-1.588, 6.198, 9.946], [1.485, 6.238, 9.936], [-0.027, 0.066, 9.938], [-2.967, 3.1, 10.83], [-1.399, 9.448, 10.824], [0.014, 3.086, 10.84], [-4.514, 9.175, 10.925], [-2.179, 5.738, 11.622], [-3.201, 11.651, 11.663], [-4.925, 6.311, 11.726], [1.574, 5.862, 11.746], [-5.004, 8.076, 12.824], [-0.144, 2.47, 12.889], [-2.81, 2.887, 12.889], [-0.944, 9.433, 12.883], [-3.762, 5.262, 12.988], [-3.561, 10.035, 12.941], [3.098, 6.392, 13.026], [-6.381, 5.891, 13.092], [1.432, 4.358, 13.1], [-2.211, 7.298, 13.102], [0.406, 6.858, 13.149], [-1.191, 4.883, 13.158], [-1.55, 1.859, 15.033], [-6.482, 7.495, 15.038], [0.357, 8.504, 15.067], [-2.288, 8.989, 15.048], [-3.837, 6.933, 15.061], [-5.218, 4.783, 15.085], [-4.9, 9.464, 15.095], [-3.348, 11.48, 15.121], [0.06, 3.798, 15.148], [-2.582, 4.284, 15.145], [1.596, 5.868, 15.178], [-1.116, 6.413, 15.202], [1.492, 4.323, 17.298], [0.315, 6.929, 17.286], [-2.394, 7.46, 17.253], [-3.461, 9.954, 17.292], [2.984, 6.416, 17.282], [-2.735, 2.815, 17.29], [-0.827, 9.441, 17.276], [-6.488, 5.882, 17.242], [-0.094, 2.317, 17.282], [-1.156, 4.826, 17.303], [-3.826, 5.356, 17.24], [-5.032, 7.951, 17.238], [1.544, 5.888, 19.42], [0.392, 8.452, 19.438], [-2.259, 8.95, 19.427], [-3.386, 11.508, 19.397], [-1.514, 1.815, 19.44], [-2.624, 4.348, 19.416], [-5.278, 4.856, 19.393], [-6.448, 7.433, 19.409], [0.04, 3.828, 19.429], [-1.128, 6.412, 19.415], [-3.791, 6.918, 19.409], [-4.907, 9.456, 19.42], [1.449, 4.36, 21.566], [0.333, 6.898, 21.579], [-2.33, 7.404, 21.574], [-3.498, 9.988, 21.557], [2.99, 6.383, 21.579], [-2.738, 2.833, 21.594], [-0.834, 9.468, 21.572], [-6.5, 5.873, 21.547], [-0.073, 2.309, 21.59], [-1.198, 4.866, 21.561], [-3.849, 5.364, 21.55], [-5.002, 7.929, 21.567], [1.573, 5.865, 23.75], [0.367, 8.461, 23.747], [-2.302, 8.99, 23.684], [-3.364, 11.499, 23.704], [-1.53, 1.807, 23.743], [-2.63, 4.375, 23.711], [-5.279, 4.874, 23.698], [-6.443, 7.402, 23.703], [0.005, 3.861, 23.696], [-1.064, 6.357, 23.735], [-3.774, 6.89, 23.701], [-4.949, 9.493, 23.687]]}, "structure_relaxed_in_r2scan": {"lattice_angstrom": [[4.557, 6.128, 0.0], [-7.596, 6.128, 0.0], [-0.308, 4.408, 41.007]], "species": ["Ru", "Ru", "Ru", "Ru", "Ru", "Ru", "Ru", "Ru", "Ru", "Ru", "Ru", "Ru", "Ru", "Ru", "Ru", "Ru", "Ru", "Ru", "Ru", "Ru", "Ru", "Ru", "Ru", "Ru", "O", "O", "O", "O", "O", "O", "O", "O", "Ga", "Ga", "Ga", "O", "Ga", "O", "Ga", "O", "O", "Ga", "Ga", "Ga", "O", "O", "O", "O", "O", "O", "O", "O", "Ga", "Ga", "Ga", "Ga", "O", "O", "O", "O", "Ga", "Ga", "Ga", "Ga", "O", "O", "O", "O", "O", "O", "O", "O", "Ga", "Ga", "Ga", "Ga", "O", "O", "O", "O", "Ga", "Ga", "Ga", "Ga", "O", "O", "O", "O", "O", "O", "O", "O", "Ga", "Ga", "Ga", "Ga", "O", "O", "O", "O", "Ga", "Ga", "Ga", "Ga", "O", "O", "O", "O", "O", "O", "O", "O", "Ga", "Ga", "Ga", "Ga", "O", "O", "O", "O", "Ga", "Ga", "Ga", "Ga", "O", "O", "O", "O", "O", "O", "O", "O", "Ga", "Ga", "Ga", "Ga", "O", "O", "O", "O", "Ga", "Ga", "Ga", "Ga", "O", "O", "O", "O", "O", "O", "O", "O", "Ga", "Ga", "Ga", "Ga", "O", "O", "O", "O", "Ga", "Ga", "Ga", "Ga", "O", "O", "O", "O", "O", "O", "O", "O", "Ga", "Ga", "O", "Ga", "O", "Ga", "O", "Ga", "O", "Ga", "Ga", "Ga", "O", "O", "O", "O", "O", "O", "O", "O", "Ru", "Ru", "Ru", "Ru", "Ru", "Ru", "Ru", "Ru", "Ru", "Ru", "Ru", "Ru", "Ru", "Ru", "Ru", "Ru", "Ru", "Ru", "Ru", "Ru", "Ru", "Ru", "Ru", "Ru", "Ru", "Ru", "Ru", "Ru", "Ru", "Ru", "Ru", "Ru", "Ru", "Ru", "Ru", "Ru", "Ru", "Ru", "Ru", "Ru", "Ru", "Ru", "Ru", "Ru", "Ru", "Ru", "Ru", "Ru", "Ru", "Ru", "Ru", "Ru", "Ru", "Ru", "Ru", "Ru", "Ru", "Ru", "Ru", "Ru", "Ru", "Ru", "Ru", "Ru", "Ru", "Ru", "Ru", "Ru", "Ru", "Ru", "Ru", "Ru"], "cartesian_positions_angstrom": [[-1.997, 3.025, -15.186], [-0.093, 9.684, -15.177], [-3.153, 5.638, -15.155], [-0.492, 5.117, -15.178], [-2.758, 10.193, -15.156], [-5.801, 6.107, -15.121], [2.168, 4.608, -15.111], [0.71, 2.522, -15.089], [1.073, 7.081, -15.079], [3.72, 6.604, -15.085], [-4.238, 8.102, -15.061], [-1.578, 7.613, -15.051], [-1.903, 4.569, -13.179], [1.092, 8.696, -13.139], [-0.844, 2.13, -13.112], [-4.248, 9.651, -13.073], [-4.555, 5.102, -13.121], [-1.614, 9.198, -13.018], [0.666, 4.176, -13.02], [-2.661, 11.707, -13.071], [2.35, 6.146, -12.938], [-2.976, 7.0, -12.917], [-0.31, 6.557, -12.926], [-5.655, 7.485, -12.851], [-0.064, 9.727, -11.738], [1.838, 3.181, -11.725], [-2.89, 10.103, -11.641], [-0.922, 3.72, -11.621], [-6.065, 6.444, -10.847], [-3.06, 6.398, -10.824], [2.916, 6.194, -10.83], [-0.076, 6.372, -10.819], [-3.012, 9.428, -9.928], [-1.462, 3.275, -9.931], [0.022, 9.386, -9.927], [1.564, 8.45, -9.891], [1.537, 3.178, -9.898], [-1.509, 8.461, -9.725], [-0.057, 0.361, -9.732], [0.003, 2.243, -9.657], [-4.486, 8.455, -9.624], [1.459, 6.521, -9.639], [-4.565, 6.549, -9.618], [-1.561, 6.547, -9.632], [-4.545, 4.723, -8.844], [1.466, 4.673, -8.844], [-3.026, 10.886, -8.817], [-1.532, 4.716, -8.815], [2.991, 6.73, -8.145], [0.008, 6.754, -8.143], [-6.02, 6.743, -8.102], [-3.014, 6.741, -8.109], [-0.003, 4.904, -7.398], [-6.074, 4.938, -7.382], [-3.03, 4.912, -7.392], [3.032, 4.926, -7.387], [-3.039, 2.97, -7.136], [-1.522, 9.126, -7.084], [-0.004, 2.973, -7.064], [-4.557, 9.135, -7.047], [-1.522, 1.938, -6.831], [-6.071, 8.084, -6.81], [-3.04, 8.095, -6.818], [-0.006, 8.09, -6.823], [-3.042, 11.39, -6.242], [-4.544, 5.225, -6.245], [1.509, 5.243, -6.248], [-1.513, 5.236, -6.245], [-0.0, 7.641, -5.041], [-1.524, 1.508, -5.04], [-3.037, 7.634, -5.036], [-6.075, 7.628, -5.028], [-3.038, 10.878, -4.484], [-4.557, 4.751, -4.484], [1.519, 4.751, -4.484], [-1.519, 4.751, -4.484], [0.0, 3.757, -4.196], [-4.557, 9.885, -4.196], [-3.038, 3.757, -4.196], [-1.519, 9.885, -4.196], [0.0, 1.848, -3.866], [-4.557, 7.976, -3.866], [1.519, 7.976, -3.866], [-1.519, 7.976, -3.866], [-3.038, 12.213, -3.178], [-4.557, 6.085, -3.178], [1.519, 6.085, -3.178], [-1.519, 6.085, -3.178], [0.0, 8.141, -2.462], [-1.519, 2.013, -2.462], [-3.038, 8.141, -2.462], [-6.076, 8.141, -2.462], [0.0, 6.251, -1.775], [3.038, 6.251, -1.775], [-3.038, 6.251, -1.775], [-6.076, 6.251, -1.775], [0.0, 4.341, -1.445], [3.038, 4.341, -1.445], [-3.038, 4.341, -1.445], [-1.519, 10.469, -1.445], [0.0, 9.476, -1.156], [-1.519, 3.348, -1.156], [-3.038, 9.476, -1.156], [1.519, 3.348, -1.156], [0.0, 0.476, -0.616], [-4.557, 6.604, -0.616], [1.519, 6.604, -0.616], [-1.519, 6.604, -0.616], [0.0, 9.008, 0.616], [-1.519, 2.88, 0.616], [-3.038, 9.008, 0.616], [1.519, 2.88, 0.616], [0.0, 0.008, 1.156], [-4.557, 6.136, 1.156], [1.519, 6.136, 1.156], [-1.519, 6.136, 1.156], [0.0, 5.143, 1.445], [3.038, 5.143, 1.445], [-3.038, 5.143, 1.445], [-6.076, 5.143, 1.445], [0.0, 3.233, 1.775], [-4.557, 9.361, 1.775], [-3.038, 3.233, 1.775], [-1.519, 9.361, 1.775], [0.0, 1.343, 2.462], [-4.557, 7.471, 2.462], [1.519, 7.471, 2.462], [-1.519, 7.471, 2.462], [0.0, 9.527, 3.178], [-1.519, 3.399, 3.178], [-3.038, 9.527, 3.178], [1.519, 3.399, 3.178], [0.0, 7.636, 3.866], [-1.519, 1.509, 3.866], [-3.038, 7.636, 3.866], [-6.076, 7.636, 3.866], [0.0, 5.727, 4.196], [3.038, 5.727, 4.196], [-3.038, 5.727, 4.196], [-6.076, 5.727, 4.196], [-4.557, 4.734, 4.484], [-1.519, 4.734, 4.484], [-3.038, 10.861, 4.484], [1.519, 4.734, 4.484], [-0.002, 1.852, 5.035], [-4.559, 7.985, 5.028], [1.519, 7.973, 5.04], [-1.514, 7.978, 5.039], [-4.548, 4.24, 6.247], [-1.527, 4.249, 6.245], [-3.036, 10.352, 6.242], [1.504, 4.26, 6.245], [-4.564, 7.53, 6.81], [0.0, 1.393, 6.818], [1.524, 7.525, 6.822], [-1.516, 7.548, 6.83], [-6.079, 6.48, 7.046], [-3.034, 6.514, 7.061], [3.04, 6.487, 7.082], [0.0, 6.517, 7.133], [-1.514, 10.689, 7.386], [-0.01, 4.575, 7.39], [3.034, 4.548, 7.382], [-3.037, 4.583, 7.397], [-0.028, 2.749, 8.108], [-4.617, 8.872, 8.101], [-3.051, 2.735, 8.141], [-1.473, 8.887, 8.142], [-1.511, 4.76, 8.815], [-3.053, 10.848, 8.816], [-4.508, 4.802, 8.844], [1.502, 4.754, 8.844], [1.521, 2.929, 9.619], [-1.484, 2.93, 9.632], [-6.152, 7.151, 9.624], [0.053, 9.084, 9.639], [-3.047, 7.234, 9.659], [-2.987, 9.117, 9.731], [3.023, 7.144, 9.726], [-4.581, 6.299, 9.898], [-0.051, 7.154, 9.892], [-1.582, 6.202, 9.93], [1.491, 6.22, 9.927], [-0.031, 0.051, 9.927], [-2.969, 3.107, 10.818], [-1.404, 9.413, 10.828], [0.014, 3.082, 10.823], [-4.574, 9.163, 10.847], [-2.126, 5.757, 11.619], [-3.196, 11.631, 11.639], [-4.886, 6.296, 11.724], [1.573, 5.879, 11.737], [-4.99, 8.117, 12.852], [-0.072, 2.477, 12.916], [-2.738, 2.92, 12.925], [-0.841, 9.458, 12.936], [-3.714, 5.3, 13.019], [-3.426, 10.023, 13.068], [3.123, 6.407, 13.017], [-6.396, 5.953, 13.072], [1.507, 4.374, 13.118], [-2.204, 7.347, 13.11], [0.415, 6.909, 13.136], [-1.145, 4.907, 13.178], [-1.471, 1.863, 15.05], [-6.407, 7.502, 15.06], [0.436, 8.522, 15.078], [-2.211, 9.001, 15.083], [-3.759, 6.954, 15.087], [-5.217, 4.869, 15.109], [-4.843, 9.498, 15.119], [-3.329, 11.539, 15.154], [0.105, 3.838, 15.153], [-2.556, 4.359, 15.177], [1.602, 5.921, 15.175], [-1.052, 6.452, 15.184], [1.529, 4.365, 17.304], [0.376, 6.946, 17.288], [-2.304, 7.462, 17.254], [-3.406, 9.983, 17.321], [3.037, 6.446, 17.276], [-2.656, 2.826, 17.28], [-0.75, 9.466, 17.281], [-6.455, 5.924, 17.254], [-0.014, 2.338, 17.295], [-1.125, 4.875, 17.305], [-3.806, 5.4, 17.254], [-4.955, 7.971, 17.243], [1.577, 5.943, 19.439], [0.453, 8.481, 19.428], [-2.202, 8.988, 19.422], [-3.363, 11.564, 19.414], [-1.45, 1.853, 19.449], [-2.598, 4.401, 19.427], [-5.252, 4.92, 19.4], [-6.383, 7.461, 19.43], [0.074, 3.881, 19.428], [-1.085, 6.453, 19.429], [-3.735, 6.956, 19.422], [-4.857, 9.494, 19.429], [1.5, 4.39, 21.577], [0.377, 6.929, 21.584], [-2.273, 7.432, 21.577], [-3.432, 10.004, 21.577], [3.025, 6.424, 21.576], [-2.663, 2.837, 21.606], [-0.759, 9.484, 21.579], [-6.465, 5.904, 21.557], [0.006, 2.321, 21.591], [-1.156, 4.897, 21.584], [-3.811, 5.403, 21.577], [-4.934, 7.941, 21.566], [1.598, 5.914, 23.763], [0.448, 8.485, 23.751], [-2.232, 9.01, 23.7], [-3.344, 11.547, 23.711], [-1.46, 1.833, 23.751], [-2.607, 4.418, 23.725], [-5.258, 4.931, 23.726], [-6.395, 7.439, 23.73], [0.049, 3.902, 23.685], [-1.053, 6.423, 23.751], [-3.733, 6.938, 23.718], [-4.887, 9.52, 23.701]]}}, {"contact_face": "(10-11)", "contact_strains_percent": [0.9, -6.4], "area_angstrom2": 37.2, "formula": "Ga32O52Ru41", "electron_barrier_eV": 0.96, "hole_barrier_eV": 3.22, "interface_energy_J_per_m2": 2.61, "rough_electron_barriers_at_the_semiconductors_upper_and_lower_faces_from_the_field_in_its_middle_eV": [1.05, 0.88], "k_mesh": [4, 4, 1], "largest_force_eV_per_angstrom": 0.044, "relaxation_settled": true, "thickest_mixed_layer_angstrom": 0.0, "contact_atoms": 41, "contact_atoms_over_3.6_angstrom_from_the_semiconductors": 27, "structure_from_the_learned_potential": {"lattice_angstrom": [[-6.077, 0.0, 0.0], [1.519, -6.128, 0.0], [-2.007, -2.27, 38.449]], "species": ["Ru", "Ru", "Ru", "Ru", "Ru", "Ru", "Ru", "Ru", "Ru", "Ru", "Ru", "O", "O", "O", "O", "Ga", "Ga", "O", "O", "Ga", "Ga", "O", "O", "O", "O", "Ga", "Ga", "O", "O", "Ga", "Ga", "O", "O", "O", "O", "Ga", "Ga", "O", "O", "Ga", "Ga", "O", "O", "O", "O", "Ga", "Ga", "O", "O", "Ga", "Ga", "O", "O", "O", "O", "Ga", "Ga", "O", "O", "Ga", "Ga", "O", "O", "O", "O", "Ga", "Ga", "O", "O", "Ga", "Ga", "O", "O", "O", "O", "Ga", "Ga", "O", "O", "Ga", "Ga", "O", "O", "O", "O", "Ga", "Ga", "O", "O", "Ga", "Ga", "O", "O", "O", "O", "Ru", "Ru", "Ru", "Ru", "Ru", "Ru", "Ru", "Ru", "Ru", "Ru", "Ru", "Ru", "Ru", "Ru", "Ru", "Ru", "Ru", "Ru", "Ru", "Ru", "Ru", "Ru", "Ru", "Ru", "Ru", "Ru", "Ru", "Ru", "Ru", "Ru"], "cartesian_positions_angstrom": [[-0.53, -3.917, -15.144], [-5.08, -1.868, -15.128], [-2.057, -5.941, -15.07], [-3.065, -3.542, -14.836], [-1.54, -1.454, -14.78], [-4.6, -5.573, -14.775], [-3.478, -1.539, -13.192], [-4.996, -3.552, -13.144], [-0.287, -5.684, -12.805], [-1.436, -3.383, -12.787], [-3.013, -5.286, -12.727], [0.068, -2.385, -11.84], [-2.678, -2.313, -11.594], [-0.03, -5.954, -10.84], [-3.041, -5.924, -10.808], [0.024, -2.812, -10.053], [-3.002, -2.881, -9.9], [-4.546, -3.816, -9.85], [-1.462, -3.83, -9.74], [-4.573, -5.722, -9.621], [-1.518, -5.731, -9.581], [0.001, -1.415, -8.87], [-3.048, -1.422, -8.804], [0.013, -5.531, -8.148], [-3.039, -5.514, -8.143], [-4.557, -1.238, -7.39], [-1.519, -1.241, -7.381], [-4.557, -3.174, -7.15], [-1.525, -3.168, -7.114], [-0.002, -4.183, -6.824], [-3.042, -4.189, -6.804], [0.003, -0.9, -6.264], [-3.04, -0.885, -6.254], [-3.041, -4.646, -5.04], [0.001, -4.638, -5.052], [0.0, -1.377, -4.484], [-3.038, -1.377, -4.484], [-4.557, -2.371, -4.196], [-1.519, -2.371, -4.196], [-4.557, -4.28, -3.866], [-1.519, -4.28, -3.866], [0.0, -0.043, -3.178], [-3.038, -0.043, -3.178], [-3.038, -4.115, -2.462], [0.0, -4.115, -2.462], [-3.038, -6.005, -1.775], [0.0, -6.005, -1.775], [-4.557, -1.787, -1.445], [-1.519, -1.787, -1.445], [-3.038, -2.78, -1.156], [0.0, -2.78, -1.156], [-4.557, -5.652, -0.616], [-1.519, -5.652, -0.616], [-3.038, -3.248, 0.616], [0.0, -3.248, 0.616], [-4.557, -6.119, 1.156], [-1.519, -6.119, 1.156], [-4.557, -0.985, 1.445], [-1.519, -0.985, 1.445], [-4.557, -2.894, 1.775], [-1.519, -2.894, 1.775], [-4.557, -4.785, 2.462], [-1.519, -4.785, 2.462], [-3.038, -2.729, 3.178], [0.0, -2.729, 3.178], [-3.038, -4.619, 3.866], [0.0, -4.619, 3.866], [-4.557, -0.401, 4.196], [-1.519, -0.401, 4.196], [-3.038, -1.394, 4.484], [0.0, -1.394, 4.484], [-4.558, -4.255, 5.045], [-1.517, -4.264, 5.049], [-3.043, -1.894, 6.249], [0.002, -1.883, 6.257], [-4.555, -4.708, 6.814], [-1.513, -4.71, 6.826], [-3.038, -5.74, 7.109], [0.008, -5.743, 7.13], [-4.555, -1.548, 7.38], [-1.523, -1.558, 7.377], [-1.513, -3.369, 8.143], [-4.572, -3.376, 8.157], [-3.029, -1.358, 8.816], [0.011, -1.363, 8.86], [-3.045, -3.143, 9.653], [0.024, -3.161, 9.674], [-3.043, -5.05, 9.709], [-0.042, -5.064, 9.765], [-4.574, -5.978, 9.857], [-1.543, -6.038, 9.93], [-1.513, -3.006, 10.852], [-4.525, -3.012, 10.909], [-3.382, -0.527, 11.599], [-0.121, -0.15, 11.674], [-1.582, -3.65, 12.825], [-3.098, -5.661, 12.852], [-0.11, -1.639, 13.016], [-4.186, -3.272, 13.023], [0.453, -5.348, 13.264], [-2.642, -1.212, 13.291], [0.028, -3.376, 14.913], [-1.502, -5.371, 14.969], [-4.552, -1.328, 14.962], [-2.523, -2.967, 15.195], [-4.036, -4.984, 15.264], [-1.004, -0.927, 15.288], [-2.898, -1.007, 17.048], [-4.413, -3.038, 17.018], [0.148, -5.094, 17.093], [-0.879, -2.656, 17.346], [-2.389, -4.699, 17.384], [-5.423, -0.606, 17.372], [-2.77, -2.731, 19.137], [-4.293, -4.776, 19.158], [-1.258, -0.689, 19.121], [-0.748, -4.378, 19.49], [-3.787, -0.291, 19.45], [-5.313, -2.337, 19.449], [-2.658, -4.462, 21.238], [-5.694, -0.367, 21.198], [-1.129, -2.416, 21.256], [-0.627, -6.119, 21.55], [-3.678, -2.025, 21.548], [0.9, -4.061, 21.576]]}, "structure_relaxed_in_r2scan": {"lattice_angstrom": [[-6.077, 0.0, 0.0], [1.519, -6.128, 0.0], [-2.079, -2.247, 38.494]], "species": ["Ru", "Ru", "Ru", "Ru", "Ru", "Ru", "Ru", "Ru", "Ru", "Ru", "Ru", "O", "O", "O", "O", "Ga", "Ga", "O", "O", "Ga", "Ga", "O", "O", "O", "O", "Ga", "Ga", "O", "O", "Ga", "Ga", "O", "O", "O", "O", "Ga", "Ga", "O", "O", "Ga", "Ga", "O", "O", "O", "O", "Ga", "Ga", "O", "O", "Ga", "Ga", "O", "O", "O", "O", "Ga", "Ga", "O", "O", "Ga", "Ga", "O", "O", "O", "O", "Ga", "Ga", "O", "O", "Ga", "Ga", "O", "O", "O", "O", "Ga", "Ga", "O", "O", "Ga", "Ga", "O", "O", "O", "O", "Ga", "Ga", "O", "O", "Ga", "Ga", "O", "O", "O", "O", "Ru", "Ru", "Ru", "Ru", "Ru", "Ru", "Ru", "Ru", "Ru", "Ru", "Ru", "Ru", "Ru", "Ru", "Ru", "Ru", "Ru", "Ru", "Ru", "Ru", "Ru", "Ru", "Ru", "Ru", "Ru", "Ru", "Ru", "Ru", "Ru", "Ru"], "cartesian_positions_angstrom": [[-0.495, -3.935, -15.181], [-5.038, -1.893, -15.153], [-2.028, -5.953, -15.076], [-3.021, -3.534, -14.87], [-1.488, -1.459, -14.802], [-4.566, -5.591, -14.812], [-3.406, -1.574, -13.226], [-4.968, -3.563, -13.171], [-0.314, -5.684, -12.813], [-1.423, -3.341, -12.803], [-3.023, -5.296, -12.734], [0.106, -2.412, -11.829], [-2.636, -2.26, -11.553], [-0.048, -5.914, -10.818], [-3.054, -5.896, -10.792], [0.014, -2.815, -10.047], [-3.011, -2.874, -9.9], [-4.551, -3.804, -9.807], [-1.471, -3.816, -9.699], [-4.59, -5.709, -9.626], [-1.533, -5.719, -9.59], [-0.008, -1.409, -8.854], [-3.056, -1.413, -8.782], [0.009, -5.52, -8.125], [-3.043, -5.506, -8.124], [-4.559, -1.222, -7.396], [-1.521, -1.225, -7.389], [-4.56, -3.155, -7.103], [-1.527, -3.148, -7.07], [-0.005, -4.169, -6.825], [-3.044, -4.174, -6.808], [0.002, -0.895, -6.251], [-3.04, -0.879, -6.241], [-3.041, -4.629, -5.03], [0.001, -4.623, -5.038], [0.0, -1.377, -4.484], [-3.038, -1.377, -4.484], [-4.557, -2.371, -4.196], [-1.519, -2.371, -4.196], [-4.557, -4.28, -3.866], [-1.519, -4.28, -3.866], [0.0, -0.043, -3.178], [-3.038, -0.043, -3.178], [-3.038, -4.115, -2.462], [0.0, -4.115, -2.462], [-3.038, -6.005, -1.775], [0.0, -6.005, -1.775], [-4.557, -1.787, -1.445], [-1.519, -1.787, -1.445], [-3.038, -2.78, -1.156], [0.0, -2.78, -1.156], [-4.557, -5.652, -0.616], [-1.519, -5.652, -0.616], [-3.038, -3.248, 0.616], [0.0, -3.248, 0.616], [-4.557, -6.119, 1.156], [-1.519, -6.119, 1.156], [-4.557, -0.985, 1.445], [-1.519, -0.985, 1.445], [-4.557, -2.894, 1.775], [-1.519, -2.894, 1.775], [-4.557, -4.785, 2.462], [-1.519, -4.785, 2.462], [-3.038, -2.729, 3.178], [0.0, -2.729, 3.178], [-3.038, -4.619, 3.866], [0.0, -4.619, 3.866], [-4.557, -0.401, 4.196], [-1.519, -0.401, 4.196], [-3.038, -1.394, 4.484], [0.0, -1.394, 4.484], [-4.557, -4.274, 5.032], [-1.517, -4.283, 5.039], [-3.036, -1.897, 6.239], [0.005, -1.888, 6.244], [-4.551, -4.723, 6.816], [-1.511, -4.729, 6.83], [-3.035, -5.76, 7.077], [0.012, -5.76, 7.092], [-4.549, -1.566, 7.388], [-1.516, -1.571, 7.387], [-1.507, -3.382, 8.126], [-4.559, -3.388, 8.134], [-3.015, -1.364, 8.804], [0.022, -1.37, 8.839], [-3.004, -3.158, 9.652], [0.047, -3.172, 9.679], [-3.024, -5.063, 9.691], [-0.023, -5.076, 9.744], [-4.555, -5.988, 9.856], [-1.524, -6.046, 9.938], [-1.483, -3.008, 10.843], [-4.497, -3.021, 10.861], [-3.389, -0.536, 11.596], [-0.11, -0.179, 11.666], [-1.607, -3.659, 12.866], [-3.119, -5.657, 12.85], [-0.133, -1.649, 13.043], [-4.185, -3.271, 12.992], [0.45, -5.367, 13.271], [-2.691, -1.215, 13.304], [0.033, -3.383, 14.898], [-1.514, -5.372, 14.979], [-4.588, -1.306, 14.986], [-2.545, -2.963, 15.209], [-4.046, -4.988, 15.307], [-1.024, -0.924, 15.293], [-2.92, -0.996, 17.09], [-4.442, -3.033, 17.044], [0.115, -5.077, 17.107], [-0.896, -2.654, 17.367], [-2.409, -4.692, 17.384], [-5.451, -0.608, 17.379], [-2.806, -2.722, 19.15], [-4.32, -4.771, 19.175], [-1.275, -0.685, 19.15], [-0.781, -4.365, 19.502], [-3.802, -0.297, 19.468], [-5.343, -2.326, 19.468], [-2.693, -4.437, 21.252], [-5.732, -0.351, 21.214], [-1.161, -2.404, 21.278], [-0.657, -6.113, 21.572], [-3.72, -1.998, 21.563], [0.878, -4.066, 21.574]]}}], "notes_on_the_results": {"known_limit": "This design's search didn't favour stoichiometric faces.", "notes": ["in cells 1, 2, 3 and 4 the two interfaces together hold much more O than the semiconductor's formula gives, as the search could add and remove atoms; a real contact with less O to draw on could have another barrier", "the chemical potentials given are in the middle of the range that the two crystals allow; the search could add or remove atoms at those, as if from a reservoir, and the interface energy includes what that gained; had the two crystals been their only source, with pure elements left over, the same cells would give about 4.0 J/m², or less if those elements reacted in turn", "the valence edge is the highest level on the k-mesh, without spin–orbit coupling, so the gap and the hole barrier may be a little over this method's converged values"]}, "run_times": ["structure search with the learned potential PET-MAD, 4 runs (123 to 264 atoms): 624 to 1,343 s each on 16 vCPUs (AMD EPYC).", "r²SCAN relaxation, 4 runs (123 to 264 atoms): 110 to 1,347 s each on 16 vCPUs (AMD EPYC, Intel Xeon).", "r²SCAN single point (256 atoms): 656 s on 60 vCPUs (AMD EPYC).", "r²SCAN single point, 2 runs (123 to 125 atoms): 105 to 128 s each on 16 vCPUs (AMD EPYC, Intel Xeon).", "r²SCAN single point (264 atoms): 379 s on 60 vCPUs (AMD EPYC)."]}